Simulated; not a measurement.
{"formula": "KMgMnCl5", "space_group": "C2/c", "property": "relaxed structure and formation energy", "method": {"name": "r²SCAN+U+rVV10 (U = 1.7 eV on Mn)", "program": "dft", "known_error": "On oxides and halides with a U in our tests, it missed measured formation enthalpies by 0.03 eV per atom and volumes by 2% on average. Its competing phases and elements may have used any of our builds. Put on one zero, their energies agreed within 0.13 meV per atom in nine of ten, but about one magnetic run in fifty ended in another state."}, "notes": ["A learned potential took the relaxation's first steps, and DFT finished it. No distortion of lower symmetry was looked for, except any that an order of spins or orbitals brings, so the crystal may be unstable against one.", "The hull is built from a list of measured and predicted phases of these elements, in the same method. Most of those were relaxed by a learned potential and then loosely by DFT, which in a few left the potential's cell as it was.", "The energies of the metals with a U, and of O₂, F₂ and Cl₂, each have a shift that is fitted to measured formation enthalpies.", "A label such as Cl1 counts that element's sites, in the structure's order.", "The formation energy is relative to bcc K, hcp Mg, Mn's fitted energy and Cl₂'s fitted energy.", "Our list of phases has no other structure of this formula, so none was compared.", "Its gap is called direct or indirect in the zone of the magnetic cell, which is twice as large as the crystal's primitive cell and folds its bands.", "In our tests on five chlorides and bromides, the gap in r²SCAN with a U was up to 1.5 eV too narrow.", "r²SCAN+U+rVV10 can choose the wrong magnetic order, or give one to a crystal that really has none."], "structure": {"cell": {"a": 8.431, "b": 11.52, "c": 9.111, "beta": 110.84}, "sites": [["K", "4e", 0, 0.3413, 0.25], ["Mg", "4a", 0, 0, 0], ["Mn", "4e", 0, 0.6846, 0.25], ["Cl", "4e", 0, 0.0717, 0.25], ["Cl", "8f", 0.1159, 0.198, 0.6017], ["Cl", "8f", 0.1914, 0.4345, 0.9473]], "relaxed_in": "r²SCAN+U+rVV10 (U = 1.7 eV on Mn)", "before_relaxation": {"source": "a calculated one from the Alexandria database", "space_group": "C2/c", "cell": {"a": 8.668, "b": 11.726, "c": 9.328, "beta": 112.06}, "sites": [["K", "4e", 0, 0.3361, 0.25], ["Mg", "4a", 0, 0, 0], ["Mn", "4e", 0, 0.6857, 0.25], ["Cl", "4e", 0, 0.0669, 0.25], ["Cl", "8f", 0.1071, 0.1999, 0.6009], ["Cl", "8f", 0.1916, 0.4367, 0.9328]]}}, "values": {"formation_energy_eV_per_atom": -1.955, "energy_above_hull_meV_per_atom": 52, "band_gap_eV": 4.94, "gap_is_direct": true, "least_direct_gap_eV": 4.94, "density_g_per_cm3": 2.37, "volume_Å3_per_atom": 25.85, "magnetic_order": "antiferromagnetic", "kind_of_order_is_decided_in_this_method": true, "net_moment_μB_per_formula_unit": 0.0, "dimensions_of_bonding": 3, "is_polar": false, "nearest_neighbours_Å": {"Mn–Cl": 2.36, "Mg–Cl": 2.42, "K–Cl": 3.07}, "neighbours": {"K": "9 Cl at 3.07 to 3.81 Å", "Mg": "6 Cl (2 at 2.42, 2 at 2.52 and 2 at 2.58 Å) [MgCl₆ octahedron, angles 85 to 95°]", "Mn": "4 Cl (2 at 2.36 and 2 at 2.38 Å) [MnCl₄ tetrahedron, angles 102 to 117°]", "Cl1": "2 Mg at 2.42 Å (140° apart) and 1 K at 3.11 Å", "Cl2": "1 Mn at 2.36 Å, 1 Mg at 2.52 Å and 2 K at 3.07 and 3.42 Å", "Cl3": "1 Mn at 2.38 Å, 1 Mg at 2.58 Å and 2 K at 3.23 and 3.81 Å"}, "shortest_distances_of_other_pairs_Å": {"K–Mn": 3.96}, "lowest_mixture_of_other_formulas": [{"formula": "KMnCl3", "space_group": "Pnma", "share_of_atoms": 0.625, "formation_energy_eV_per_atom": -1.919, "structure_is_from": "the Materials Project"}, {"formula": "MgCl2", "space_group": "R-3m", "share_of_atoms": 0.375, "formation_energy_eV_per_atom": -2.155, "structure_is_from": "the Materials Project"}], "energy_above_that_mixture_meV_per_atom": 52}, "notes_on_the_results": {"notes": ["The lowest orders that were compared lie within 1 meV per magnetic atom of each other, so in this method the crystal would order only below about 10 K, if at all, unless other pairs of spins couple more strongly.", "Through its 6 Cl, Mg shares corners with 2 Mg (Mg–Cl–Mg 140°) and 4 Mn. Through its 4 Cl, Mn shares corners with 4 Mg. That count leaves out K.", "Occupations of the d shells' natural orbitals, out of 1 for each spin, with U = 1.7 eV on Mn: Mn, majority 1.00 × 3, 0.99 × 2 and minority 0.08, 0.07, 0.06, 0.04, 0.03."]}, "run_times": {"relaxation_and_ground_state": ["The learned potential PET-OMat, first guess at the structure, which DFT may not use (16 atoms): 12 s on 4 vCPUs (AMD EPYC).", "r²SCAN+U+rVV10 single point, 5 runs (16 atoms, 24 k-points, spin-polarised): from 22 s to 31 s (both of those: light settings) on 4 vCPUs (Intel Xeon), summing to 2.3 min.", "r²SCAN+U+rVV10 single point, 13 runs (spin-polarised): from 9 s (16 atoms, 36 k-points, light settings) to 37 s (32 atoms, 48 k-points) on 16 vCPUs (Intel Xeon), summing to 3.8 min.", "r²SCAN+U+rVV10 relaxation (16 atoms, 24 k-points, spin-polarised, 5 steps): 18 s on 16 vCPUs (Intel Xeon).", "r²SCAN+U+rVV10 single point with band energies, 2 runs (32 atoms, 48 k-points, spin-polarised): 45 s (bands at 5 k-points) and 1.8 min (bands at 62 k-points) on 16 vCPUs (Intel Xeon).", "Together these used 1.9 vCPU-hours."]}}